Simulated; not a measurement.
{"formula": "C7H14N2O4", "space_group": "P-1", "property": "refractive index and optical absorption", "method": {"name": "r²SCAN+rVV10 by independent particles, moved to HSE06's gap, without excitons, local fields, phonons or spin–orbit coupling", "program": "dft", "known_error": "In our tests on three crystals of molecules or rare-gas atoms the refractive index was 6 to 9% too high, partly because their relaxed cells are denser than the measured ones."}, "notes": ["Local fields, which are strong in a molecule or a molecular ion, would lower the index most along its bonds, and can halve the birefringence, though they hardly changed a carbonate's.", "The onsets rest on HSE06's gap, which is too narrow in such crystals, and leave out excitons, which lower a real edge and so take back much of that error, or reverse it. In our two tests, that gap lay 0.3 and 0.4 eV above the measured edge of absorption.", "Coordinates of k are in the reciprocal axes of the conventional cell.", "The remaining notes are on the crystal's structure and ground state.", "In a crystal of molecules, the gap in r²SCAN+rVV10 was typically 35 to 45% narrower than by G₀W₀ in our tests."], "structure": {"cell": {"a": 7.296, "b": 8.163, "c": 8.73, "alpha": 114.78, "beta": 105.09, "gamma": 94.34}, "sites": [["C", "2i", 0.0194, 0.2191, 0.3693], ["C", "2i", 0.0244, 0.7358, 0.3763], ["C", "2i", 0.168, 0.3558, 0.5041], ["C", "2i", 0.2569, 0.5164, 0.8401], ["C", "2i", 0.2785, 0.9764, 0.6462], ["C", "2i", 0.3651, 0.9516, 0.1885], ["C", "2i", 0.445, 0.9065, 0.7283], ["H", "2i", 0.0123, 0.8444, 0.7731], ["H", "2i", -0.0129, 0.1834, 0.9736], ["H", "2i", 0.0869, 0.7498, 0.2817], ["H", "2i", 0.1889, 0.1438, 0.0283], ["H", "2i", 0.2081, 0.6462, 0.8744], ["H", "2i", 0.2419, 0.4636, 0.9327], ["H", "2i", 0.2506, 0.0957, 0.7493], ["H", "2i", 0.2914, 0.4354, 0.5019], ["H", "2i", 0.2686, 0.4353, 0.2022], ["H", "2i", 0.3122, 0.014, 0.5493], ["H", "2i", 0.3724, 0.6403, 0.2871], ["H", "2i", 0.4067, 0.5362, 0.8415], ["H", "2i", 0.4152, 0.8735, 0.8296], ["H", "2i", 0.4642, 0.78, 0.6253], ["O", "2i", 0.1249, 0.2353, 0.0017], ["O", "2i", 0.2347, 0.958, 0.0638], ["O", "2i", 0.3452, 0.8377, 0.2471], ["O", "2i", 0.3681, 0.5323, 0.3082], ["N", "2i", 0.0981, 0.8359, 0.5528], ["N", "2i", 0.1375, 0.3806, 0.6609]], "relaxed_in": "r²SCAN+rVV10", "starting_structure": "a measured one from the Crystallography Open Database"}, "values": {"refractive_index_at_long_wavelengths": 1.6, "electronic_permittivity": 2.56, "refractive_index_at_589_nm": 1.62, "refractive_index_at_589_nm_by_polarisation": {"at 43° from b": 1.52, "at 12° from c": 1.65, "at 52° from a": 1.68}, "birefringence_at_long_wavelengths": 0.154, "birefringence_at_589_nm": 0.164, "abbe_number": 48, "onset_of_direct_absorption_at_1_per_μm_eV": 6.14, "onset_above_band_gap_eV": 0.16, "onset_of_direct_absorption_at_10_per_μm_eV": 6.21, "direct_absorption_at_589_nm_per_μm": 0, "efficiency_of_an_ideal_solar_cell_0.5_μm_thick_by_direct_absorption_percent": 0.0}, "ground_state": {"method": "r²SCAN+rVV10", "program": "dft", "energy_above_hull_meV_per_atom": 138, "magnetic_order": "none"}, "notes_on_the_results": {"notes": ["Every transition is moved up by 1.20 eV, which makes the least direct gap 5.99 eV, as in HSE06. That is also its band gap, to within 0.02 eV.", "The transition across r²SCAN+rVV10's least direct gap, at the zone-boundary point k = (0.5, 0.5, −0.5), is weak: its Kane energy 2|p|²/m is 0.02 eV, as a mean over polarisations. The first transition at that point whose mean Kane energy is 1 eV or more lies 0.66 eV higher.", "Some polarisation reaches 1 per μm at 6.13 eV, and at 6.29 eV all of them do, a spread of 0.16 eV. The first polarisation lies at 34° from c and the last at 27° from b, 79° apart.", "Up to 13 eV, the mean ε₂, smoothed by 0.1 eV, has peaks of 1.8 at 6.4 eV, 2.6 at 7.2 eV, 3.2 at 7.9 eV and 1.2 at 10.0 eV.", "The remaining notes are on the crystal's structure and ground state.", "Its volume ends 6% smaller than in the measured structure from which it began. The calculation leaves out thermal and zero-point expansion."]}, "run_times": {"this_property": ["HSE06 single point with band energies (54 atoms, 12 k-points, bands at 6 k-points): 19 s on 16 vCPUs (AMD EPYC).", "r²SCAN+rVV10 single point with independent-particle optics (54 atoms, 45 k-points, 194 bands, k·p interpolation between the k-points): 28 s on 16 vCPUs (AMD EPYC).", "r²SCAN+rVV10 single point with independent-particle optics (54 atoms, 45 k-points, 1 k-point for the optics, 83 empty bands): 25 s on 16 vCPUs (AMD EPYC).", "Together these used 19 vCPU-minutes."]}}